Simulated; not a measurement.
{"formula": "SrAg2Ga2", "space_group": "I4/mmm", "property": "Bader charges", "method": {"name": "r²SCAN, with Bader's analysis of the density", "program": "our DFT code", "known_error": "In our tests on over 100 crystals, our DFT code's and VASP's mean charges of an element differed by 0.01 e in the median, and by about 0.3 e at most, in perchlorates, where our DFT code's match a calculation with all the electrons."}, "notes": ["A Bader charge is not an oxidation state: in a salt it's usually smaller, and in an alloy it also counts how the atoms share the space.", "Our own script averages the atoms' charges, and gives any maximum of the density on a bond between two like atoms of a non-metal or metalloid to those atoms.", "Electrons between the atoms, as in an electride, count as an atom's unless the density has a maximum there.", "The remaining notes are on the crystal's structure and ground state.", "Another structure of this formula, one from OQMD in space group I4/mmm too but with its atoms arranged differently, lies 73 meV per atom below the crystal."], "structure": {"cell": {"a": 4.44, "c": 11.263}, "sites": [["Sr", "2a", 0, 0, 0], ["Ag", "4e", 0, 0, 0.3764], ["Ga", "4d", 0, 0.5, 0.25]], "relaxed_in": "r²SCAN", "starting_structure": "a calculated one from the Open Quantum Materials Database"}, "values": {"mean_charges_e": {"Sr": 1.42, "Ag": -0.72, "Ga": 0.01}, "mean_basin_volumes_Å3": {"Sr": 20.0, "Ag": 25.3, "Ga": 20.2}}, "ground_state": {"method": "r²SCAN", "program": "our DFT code", "energy_above_hull_meV_per_atom": 96, "magnetic_order": "none"}, "run_times": {"this_property": ["Our DFT code, r²SCAN single point with Bader charges (5 atoms, 864 k-points): 24 s on 4 vCPUs (Intel Xeon)."]}}